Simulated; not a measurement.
{"formula": "CaMg2Au4", "space_group": "Immm", "property": "optical response and colour of a metal", "method": {"name": "r²SCAN", "program": "dft", "known_error": "In our tests on 21 metals, its reflectance near 633 nm missed the measured one by 4 percentage points in the median, but by 19 to 28 in copper, TiN and AuAl₂, and in an earlier test by 38 in VN."}, "notes": ["The spectrum is that of independent particles, without local fields or spin–orbit coupling. The free electrons' damping isn't calculated, but taken as 0.1 eV. The transitions between bands are smeared by 0.1 eV, and their lifetimes, which would smooth peaks and dips, are left out.", "A reflectance is a flat surface's at normal incidence, and the colour is that of its mirror reflection in daylight. They and ε are means over polarisations. The film is free-standing and has that mean ε, and the sunlight is AM1.5G. The sphere is far smaller than the wavelength, and a value for a range is a mean over photon energy.", "r²SCAN puts the filled d bands of Au too high, so any transitions from them begin too low, in a true metal by some tenths of an eV.", "The lowest plasmon is taken as the first energy at which ε₁ rises through zero with an ε₂ under 2, or under 5 if that zero is sharp. The strongest peak of energy loss can lie far higher. Over 8 eV ε₁ often grazes zero, so the plasmon can be many eV wide, and another zero could have counted. Its energy hasn't been tested against measurement."], "caution": "The crystal's structure or ground state is in some doubt; see the notes after the results.", "structure": {"cell": {"a": 3.437, "b": 4.408, "c": 18.83}, "sites": [["Ca", "2a", 0, 0, 0], ["Mg", "4j", 0.5, 0, 0.3068], ["Au", "4i", 0, 0, 0.4274], ["Au", "4j", 0.5, 0, 0.163]], "relaxed_in": "r²SCAN", "starting_structure": "a calculated one from the Alexandria database"}, "values": {"unscreened_plasma_energy_of_free_electrons_eV": 5.45, "least_unscreened_plasma_energy_over_polarisations_eV": 5.07, "polarisation_of_plasmon_and_onset": "along b", "lowest_plasmon_eV": 8.71, "interband_onset_eV": null, "reflectance_percent": {"450 nm": 67, "550 nm": 71, "633 nm": 70, "650 nm": 71}, "permittivity_at_633_nm": {"ε1": -14, "ε2": 12}, "interband_ε2": {"0.5 eV": 77, "0.75 eV": 56, "1 eV": 39, "1.25 eV": 27, "1.5 eV": 26, "2 eV": 11, "3 eV": 5.7, "5 eV": 4.4}, "plasmonic_quality_−ε1/ε2_at_633_nm": 1.2, "colour_CIELAB": {"L*": 87, "a*": -1, "b*": 3, "C*": 3}, "sunlight_absorbed_by_an_opaque_piece_percent": 28, "daylight_through_a_10_nm_film_percent": 33, "width_of_hyperbolic_range_eV": 0.0, "absorption_of_a_small_sphere_in_water_um2_per_um3": {"400 to 700 nm": 23, "700 to 1350 nm": 4.3}, "mean_interband_ε2_from_800_to_2500_nm": 43}, "ground_state": {"method": "r²SCAN", "program": "dft", "energy_above_hull_meV_per_atom": 50, "magnetic_order": "none"}, "notes_on_the_results": {"notes": ["The free electrons' plasma energy is 5.45 eV (5.1 along a, 5.9 along b and 5.3 along c). The plasmon is given for light polarised along b, where the crystal conducts best. That polarisation's ε₁ first rises through zero at 7.71 eV, but with an ε₂ of 2.2 that is too damped to count as a plasmon. With such a loss a zero counts only if its width is under a fifth of its energy, and this one's width is 5.56 eV. The lowest zero that is sharp, or has little loss, is the plasmon at 8.71 eV.", "For light polarised along b, the ε₂ of the transitions between bands is already over 1 at 0.3 eV, the lowest energy that is looked at, so no onset is given. A clear window, in which it stays under 1 just above the plasmon, is looked for only where the plasmon lies under 5 eV.", "At 633 nm, by axis, ε is −1.5 + 12i along a, −22 + 12i along b and −19 + 12i along c. Depending on the polarisation, it reflects 48% along a, 83% along b and 80% along c, a contrast of 35 points.", "The absorption of a small sphere of it in water has no strong, clear peak between 0.5 and 5 eV, but rises to 95 μm² per μm³ by 5 eV. The sphere's plasmon needs ε₁ near −3.5 and a small ε₂.", "From 2.03 eV to 2.16 eV, ε₁ is negative for one polarisation and positive for another, and that is the widest of several such stretches. But to count as hyperbolic it has to be larger in size than ε₂ in both, and no such range is 0.05 eV wide. Within that stretch it comes nearest at 2.08 eV, where ε is 1.0 + 14i along a, −19 + 9.3i along b and −17 + 10i along c.", "The remaining notes are on the crystal's structure and ground state.", "Another structure of this formula, one from Alexandria in space group I4/mmm, lies 45 meV per atom below the crystal."]}, "run_times": {"this_property": ["r²SCAN single point with independent-particle optics (7 atoms, 480 k-points, 240-point k-mesh for the optics, 102 bands, k·p interpolation between the k-points): 99 s on 4 vCPUs (Intel Xeon)."]}}